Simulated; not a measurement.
{"formula": "Y2VO5", "space_group": "C2/c", "property": "effective masses", "method": {"name": "r²SCAN+U without spin–orbit coupling or phonons, as the bare bands' conductivity masses, averaged over each edge's carriers at 300 K", "program": "The DFT code and BoltzTraP2 26.3.1"}, "notes": ["A carrier's mass is the harmonic mean over directions.", "The distance to the next band is the least at one k-point, among the states within 0.1 eV of the edge.", "A density-of-states mass is that of one band with both spins which would hold as many carriers.", "The moments are held in their order, which a real crystal may have lost at 300 K. Another order, even of nearly the same energy, can halve or double a heavy mass.", "Values are capped at 50 mₑ. A heavier mass is only rough, and the interpolation's noise can make it far too light.", "These masses can depend strongly on the U, and with the same U two codes differed by a quarter in one of our tests. Real carriers in such a crystal may hop as small polarons, which are left out.", "Coordinates of k are in the reciprocal axes of the conventional cell.", "The remaining notes are on the crystal's structure and ground state.", "r²SCAN+U can choose the wrong magnetic order, or give one to a crystal that really has none.", "A U can give moments to a compound with one d electron that really has none, as it does the metal SrVO₃, and VO₂, whose ions really pair."], "caution": "Some of these results are doubtful; see the notes after them.", "values": {"electron_mass_mₑ": 22, "electron_masses_by_direction_mₑ": {"at 4° from the normal to the bc plane": 14, "along b": 21, "at 4° from c": "over 50"}, "electron_density_of_states_mass_mₑ": 12, "effective_density_of_conduction_states_at_300_K_per_cm3": 1e+21, "conduction_bottom_at": "zone-boundary point k = (1, 0, 0)", "distance_to_the_next_conduction_band_of_its_spin_eV": 0.0, "distance_to_the_conduction_bottom_of_the_other_spin_eV": 0.69, "hole_mass_mₑ": 10, "hole_masses_by_direction_mₑ": {"along b": 6.6, "at 13° from the normal to the bc plane": 8.8, "at 13° from c": 43}, "hole_density_of_states_mass_mₑ": 6.2, "effective_density_of_valence_states_at_300_K_per_cm3": 3.8e+20, "valence_top_at": "near k = (0, 0.5, 0)", "distance_to_the_next_valence_band_of_its_spin_eV": 0.0, "distance_to_the_valence_top_of_the_other_spin_eV": 2.52}, "structure": {"cell": {"a": 15.082, "b": 6.828, "c": 10.26, "beta": 121.75}, "sites": [["Y", "8f", 0.0326, 0.2396, 0.4557], ["Y", "8f", 0.1339, 0.1417, 0.8328], ["V", "8f", 0.1856, 0.4038, 0.3102], ["O", "8f", 0.0202, 0.1036, 0.903], ["O", "8f", 0.078, 0.515, 0.1473], ["O", "8f", 0.1115, 0.191, 0.3084], ["O", "8f", 0.194, 0.1596, 0.6674], ["O", "8f", 0.2064, 0.4298, 0.9576]], "relaxed_in": "r²SCAN+U (U = 1 eV on V)", "starting_structure": "a calculated one from the Materials Project"}, "ground_state": {"method": "r²SCAN+U", "program": "dft", "energy_above_hull_meV_per_atom": 68, "magnetic_order": "ferromagnetic", "kind_of_order_is_decided_in_this_method": false}, "notes_on_the_results": {"notes": ["Electrons, whose edge lies at the zone-boundary point k = (1, 0, 0): 14.1 mₑ at 4° from the normal to the bc plane, 21.3 along b and 63 at 4° from c, with a harmonic mean of 22.5. Their density-of-states mass, that of one band with both spins which would hold as many carriers as all their valleys do, is 11.9 mₑ. At the edge's own wavevector, the next band of its spin lies 0.04 eV higher. Among the states within 0.1 eV of the edge, that vertical distance falls to zero. The other spin's edge lies about 0.69 eV higher.", "The gap of these bands, 1.17 eV, is well under HSE06's, 2.78, but HSE06 can overstate the gaps of such compounds, so either may be the nearer.", "The remaining notes are on the crystal's structure and ground state.", "The magnetic order is undecided, since the lowest states are too close to rank with confidence.", "The gap depends on the order: in r²SCAN+U and on the same k-points, another state, with opposed spins and no net moment, has a gap that is 0.10 eV wider."], "on_the_method": {"known_error": "We have no test on magnets or on bands as narrow as its electrons' and holes', whose masses depend strongly on the functional and the U, and whose real carriers often hop as small polarons."}}, "run_times": {"this_property": ["r²SCAN+U single point with band energies, 6 runs (32 atoms, 96 k-points, spin-polarised): from 62 s (bands at 30 k-points) to 5.2 min (bands at 320 k-points) on 16 vCPUs, summing to 19 min.", "BoltzTraP2, band interpolation and Boltzmann transport (32 atoms, 8 bands, 248 irreducible k-points): 4 s on 4 vCPUs (Intel Xeon).", "Together these used 5.1 vCPU-hours."]}}